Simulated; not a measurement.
{"formula": "BaSr2CaZn", "space_group": "P4/mmm", "property": "magnetic moments under pressure", "method": {"name": "r²SCAN, from cells of slightly less and more volume with the shape and atoms relaxed, at 0 K", "program": "dft", "known_error": "In our tests of r²SCAN on three strongly magnetic metals, the net moment's fall with pressure was within 12% of the measured one in two of them, but three times too small in YFe₂, and in 29 crystals whose d ln m/d ln V was 1 or more, another meta-GGA found no magnetic order in half, and typically differed by a factor of two in the rest."}, "notes": ["The remaining notes are on the crystal's structure and ground state.", "r²SCAN can give a metal moments that are too large, or that the real one lacks, and can choose the wrong order."], "structure": {"cell": {"a": 6.331, "c": 6.032}, "sites": [["Ba", "1a", 0, 0, 0], ["Sr", "2e", 0, 0.5, 0.5], ["Ca", "1c", 0.5, 0.5, 0], ["Zn", "1d", 0.5, 0.5, 0.5]], "relaxed_in": "r²SCAN", "starting_structure": "a calculated one from the Alexandria database"}, "values": {"log_moment_slope_with_log_volume": 0.05, "hydrostatic_bulk_modulus_GPa": 15.9}, "ground_state": {"method": "r²SCAN", "program": "dft", "energy_above_hull_meV_per_atom": 69, "magnetic_order": "ferromagnetic", "kind_of_order_is_decided_in_this_method": false}, "notes_on_the_results": {"notes": ["With 2% less and more volume (steps of 0.02 in ln V), and the shape and atoms relaxed, in the same magnetic order, the pressure changes by +0.33 and −0.31 GPa, which is a bulk modulus of 15.9 GPa. Each 1% of volume changes a by 0.34% and c by 0.33%.", "The integral of the spin density's size, which is 0.37 μB per atom, changes by −0.15% when squeezed and by +0.05% when stretched, so d ln m/d ln V is 0.05. The net moment changes by −0.005 and +0.005 μB per formula unit."]}, "run_times": {"this_property": ["r²SCAN relaxation in a fixed cell, 7 runs (5 atoms, 360 k-points, spin-polarised, 1 step): 16 to 25 s each on 16 vCPUs (Intel Xeon), summing to 2.4 min."]}}